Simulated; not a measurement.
{"formula": "C19H15N3O2", "space_group": "P-1", "property": "effective masses", "method": {"name": "r²SCAN+rVV10 without spin–orbit coupling or phonons, as the bare bands' conductivity masses, averaged over each edge's carriers at 300 K", "program": "The DFT code and BoltzTraP2 26.3.1"}, "notes": ["A carrier's mass is the harmonic mean over directions.", "The distance to the next band is the least at one k-point, among the states within 0.1 eV of the edge.", "A density-of-states mass gives the effective density of states at 300 K, and can lie under the conductivity mass where a band isn't parabolic.", "Values are capped at 50 mₑ. A heavier mass is only rough, and the interpolation's noise can make it far too light.", "Coordinates of k are in the reciprocal axes of the conventional cell.", "The remaining notes are on the crystal's structure and ground state.", "In a crystal of molecules, the gap in r²SCAN+rVV10 was typically 35 to 45% narrower than by G₀W₀ in our tests."], "structure": {"cell": {"a": 8.166, "b": 9.452, "c": 11.195, "alpha": 65.54, "beta": 70.61, "gamma": 88.51}, "sites": [["C", "2i", 0.0313, 0.2239, 0.0139], ["C", "2i", 0.1218, 0.4039, 0.2285], ["C", "2i", 0.1794, 0.8713, 0.369], ["C", "2i", 0.1847, 0.74, 0.3459], ["C", "2i", 0.2258, 1.0088, 0.5013], ["C", "2i", 0.2302, 0.875, 0.4777], ["C", "2i", 0.2439, 0.6058, 0.4299], ["C", "2i", 0.2711, 0.1509, 0.6302], ["C", "2i", 0.278, 0.0144, 0.6059], ["C", "2i", 0.2884, 0.7381, 0.5642], ["C", "2i", 0.2949, 0.6049, 0.5349], ["C", "2i", 0.3224, 0.1553, 0.7331], ["C", "2i", 0.3185, 0.3524, 0.9318], ["C", "2i", 0.3398, 0.8798, 0.6918], ["C", "2i", 0.3409, 0.7431, 0.6702], ["C", "2i", 0.3824, 0.023, 0.8182], ["C", "2i", 0.3906, 0.8892, 0.7984], ["C", "2i", 0.3919, 0.6004, 0.7647], ["C", "2i", 0.4117, 0.5283, 0.1453], ["H", "2i", 0.0335, 0.6882, 0.9548], ["H", "2i", 0.0084, 0.4357, 0.1974], ["H", "2i", 0.0345, 0.8931, 0.911], ["H", "2i", 0.0332, 0.2476, 0.9095], ["H", "2i", 0.0902, 0.3839, 0.3374], ["H", "2i", 0.1382, 0.9763, 0.3037], ["H", "2i", 0.1668, 0.2996, 0.216], ["H", "2i", 0.1471, 0.7385, 0.2621], ["H", "2i", 0.1831, 0.1122, 0.4355], ["H", "2i", 0.2247, 0.2514, 0.5643], ["H", "2i", 0.2511, 0.5027, 0.4098], ["H", "2i", 0.3184, 0.261, 0.7489], ["H", "2i", 0.3427, 0.5018, 0.5956], ["H", "2i", 0.4224, 0.0279, 0.8998], ["H", "2i", 0.4369, 0.7904, 0.8654], ["O", "2i", 0.2064, 0.223, 0.0165], ["O", "2i", 0.2537, 0.5377, 0.1362], ["N", "2i", 0.267, 0.4772, 0.8468], ["N", "2i", 0.4441, 0.396, 0.2368], ["N", "2i", 0.4764, 0.3421, 0.9415]], "relaxed_in": "r²SCAN+rVV10", "starting_structure": "a measured one from the Crystallography Open Database"}, "values": {"electron_mass_mₑ": 4.9, "electron_masses_by_direction_mₑ": {"at 8° from [110]": 2.1, "at 22° from [1−10]": 10, "at 12° from [10−1]": 33}, "electron_density_of_states_mass_mₑ": 4.9, "effective_density_of_conduction_states_at_300_K_per_cm3": 2.7e+20, "conduction_bottom_at": "zone-boundary point k = (0, 0.5, 0.5)", "distance_to_the_next_conduction_band_eV": 0.17, "hole_mass_mₑ": 17, "hole_masses_by_direction_mₑ": {"at 10° from [110]": 8.9, "at 2° from [1−10]": 16, "normal to the ab plane": "over 50"}, "hole_density_of_states_mass_mₑ": 9.1, "effective_density_of_valence_states_at_300_K_per_cm3": 6.8e+20, "valence_top_at": "zone-boundary point k = (0.5, 0.5, 0.5)", "distance_to_the_next_valence_band_eV": 0.06}, "ground_state": {"method": "r²SCAN+rVV10", "program": "dft", "energy_above_hull_meV_per_atom": 212, "magnetic_order": "none"}, "notes_on_the_results": {"notes": ["Holes, whose edge lies at the zone-boundary point k = (0.5, 0.5, 0.5): 8.88 mₑ at 10° from [110], 16.4 at 2° from [1−10] and 310 normal to the ab plane, with a harmonic mean of 17.0. Their density-of-states mass, with all bands and valleys, is 9.05 mₑ. At the edge's own wavevector, the next band lies 0.23 eV lower. Among the states within 0.1 eV of the edge, that vertical distance falls to about 0.06 eV.", "The remaining notes are on the crystal's structure and ground state.", "Its volume ends 7% smaller than in the measured structure from which it began. The calculation leaves out thermal and zero-point expansion."], "on_the_method": {"known_error": "We have no test on crystals of molecules or on bands as narrow as its electrons' and holes', whose masses depend strongly on the functional, and whose real carriers often hop as small polarons."}}, "run_times": {"this_property": ["r²SCAN+rVV10 single point with band energies, 4 runs (78 atoms, 18 k-points): from 42 s (bands at 50 k-points) to 3.0 min (bands at 320 k-points) on 16 vCPUs (Intel Xeon), summing to 7.9 min.", "BoltzTraP2, band interpolation and Boltzmann transport (78 atoms, 4 bands, 303 irreducible k-points): 4 s on 4 vCPUs (Intel Xeon).", "Together these used 2.1 vCPU-hours."]}}